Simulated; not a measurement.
{"formula": "BAs", "space_group": "F-43m", "property": "a dopant's or impurity's charge states, levels and formation energy", "of": {"defect": "Co on B's site"}, "series": ["Guests on B's site in BAs (F-43m)", "Co on B's site in different crystals"], "results": {"r²SCAN": {"method": {"name": "r²SCAN supercell at one k-point, searched from several starting structures in PBEsol, corrected for its size, and set against HSE06's band edges, with the energies of the states that are stable or nearly so from a larger supercell of 128 atoms at four k-points", "program": "VASP 6.6.1 for the supercells and the alignment of the band edges, and our DFT code for the host's permittivities, gap in HSE06 and competing phases, with our own scripts for the search, the relaxations and the size correction", "known_error": "As it's run here, against 45 measured levels of 3d metals on a site (19 in Si or Ge), this method was 0.21 eV off on average, or 17% of the gap (101% at worst), and mostly too high, where guessing mid-gap is 24% off. Any that it didn't find in the gap (8) count as at its edge. That missed our pass mark, since it often mistook the change from one guest to another. As it's run here, 30 levels of 3d metals were 0.19 eV from measured ones on average, or 22% of their mean depth, and mostly too high. Any that it didn't find in the gap (1) count as at its edge. The tests of the method as it's run here weren't blind: the calculation, and our rules for which values count, were refined after results on those cases had been seen, though nothing was fitted to them. With earlier builds and no larger supercell, a blind test passed our mark on 28 levels of Ti to Cu, nearly all in tetrahedral semiconductors, whose depths were 0.18 eV from measured ones on average (21% of the mean depth), though both in gaps of over 3.5 eV were 0.8 eV too high. Formation energies were checked only for 8 interstitial 3d metals in Si, and were 0.43 eV (16%) from measured ones on average, and mostly too low.", "formation_energies": "They are VASP's, all lowered by 0.02 eV, which is our DFT code's difference from it on single points at a charge of −1, each with its own elements. That is because VASP's PAW files here are lighter."}, "values": {"host_band_gap_in_HSE06_eV": 1.83, "stable_charges": [1, 0, -1], "transition_levels": [{"charges": "+1/0", "above_valence_band_eV": 0.29, "below_conduction_band_eV": 1.54}, {"charges": "0/-1", "above_valence_band_eV": 0.84, "below_conduction_band_eV": 0.98}], "formation_energy_with_fermi_level_at_valence_band_top_eV": {"+2": 3.18, "+1": 2.62, "0": 2.91, "-1": 3.75, "-2": 5.91}, "formation_energy_with_fermi_level_in_mid_gap_eV": 2.84, "growth_for_these_energies": {"favours_the_defect": "most", "chemical_potentials_from_elements_at_0_K_eV": {"Co": -1.16, "B": -0.24}, "in_equilibrium_with": ["the phases into which the crystal would decompose, in its place", "elemental As", "solid B₆As from the Materials Project", "solid CoAs₃ from the Materials Project"]}, "unpaired_electrons": {"+1": 1, "0": 2, "-1": null}, "capture_of_a_carrier": {"check_of_the_relaxation_energy": {"method": "r²SCAN in VASP, on its own structures, corrected for each cell's size", "in_the_first_supercell_at_one_k_point_eV": 0.11, "in_128_atoms_with_four_k_points_eV": 0.07, "note": "With those four the defect's level is a partly filled band, which can hide a real Jahn–Teller distortion, so that cell's value may itself be too low."}, "charge_before": 0, "captures": "electron", "zero_phonon_line_eV": 0.98, "relaxation_energy_eV": 0.11, "mean_phonon_energy_meV": 68, "huang_rhys_factor": 1.6, "classical_barrier_to_nonradiative_capture_eV": 1.72, "emission_peak_if_radiative_eV": 0.87, "emission_width_at_300_K_eV": 0.22}}, "bader_charges": {"method": "Bader's partition of r²SCAN's density in our DFT code, on VASP's structures and spins, in units of e. They are usually much smaller than formal charges.", "by_the_cell's_charge": {"+1": {"guest": 0.2, "atom_that_it_replaces": 0.21, "nearest_neighbours": [{"element": "As", "count": 4, "mean_charge": -0.21, "in_the_perfect_crystal": -0.21}]}, "0": {"guest": 0.23, "atom_that_it_replaces": 0.21, "nearest_neighbours": [{"element": "As", "count": 4, "mean_charge": -0.24, "in_the_perfect_crystal": -0.21}]}, "−1": {"guest": 0.26, "atom_that_it_replaces": 0.21, "nearest_neighbours": [{"element": "As", "count": 4, "mean_charge": -0.27, "in_the_perfect_crystal": -0.21}]}}}, "second_code": {"method": "Our DFT code repeated the stable states in r²SCAN as single points on VASP's structures and spins, with its own PAW files and its own energies of the elements. It then searched each for a lower electronic state, with the spin free and the atoms held. The structures, the band edges, any change in a larger supercell and any hydrogen-like estimate are taken from the first calculation, so those aren't checked.", "levels_above_valence_band": {"(+1/0)": {"VASP_eV": 0.29, "dft_eV": 0.28, "difference_as_percent_of_the_gap": -0.7}, "(0/−1)": {"VASP_eV": 0.84, "dft_eV": 0.83, "difference_as_percent_of_the_gap": -0.8}}, "formation_energy_from_the_elements_in_mid_gap": {"VASP_eV": 1.94, "dft_eV": 1.93, "difference_as_percent": -0.9}, "search_by_charge": {"+1": "It found no state more than 0.05 eV lower.", "0": "It found no state more than 0.05 eV lower.", "−1": "It found no state more than 0.05 eV lower."}}}, "HSE06": {"method": {"name": "HSE06 supercell at one k-point, with the atoms relaxed from where r²SCAN left them after a search in PBEsol, and corrected for its size, with r²SCAN's changes of energy in a larger supercell of 128 atoms at four k-points", "program": "Our DFT code, after the semilocal runs in VASP 6.6.1, with our own scripts for the search, the relaxations and the size correction", "known_error": "As it's run here, against 45 measured levels of 3d metals on a site (19 in Si or Ge), this method was 0.18 eV off on average, or 16% of the gap (101% at worst), where guessing mid-gap is 24% off. Any that it didn't find in the gap (7) count as at its edge. That missed our pass mark, since it often mistook the change from one guest to another. As it's run here, 30 levels of 3d metals were 0.18 eV from measured ones on average, or 21% of their mean depth. Any that it didn't find in the gap (5) count as at its edge. The tests of the method as it's run here weren't blind: the calculation, and our rules for which values count, were refined after results on those cases had been seen, though nothing was fitted to them."}, "values": {"host_band_gap_eV": 1.83, "stable_charges": [1, 0, -1], "transition_levels": [{"charges": "+1/0", "above_valence_band_eV": 0.02, "below_conduction_band_eV": 1.8}, {"charges": "0/-1", "above_valence_band_eV": 0.54, "below_conduction_band_eV": 1.28}], "capture_of_a_carrier": {"check_of_the_relaxation_energy": {"method": "r²SCAN in VASP, on its own structures, corrected for each cell's size", "in_the_first_supercell_at_one_k_point_eV": 0.11, "in_128_atoms_with_four_k_points_eV": 0.07, "note": "With those four the defect's level is a partly filled band, which can hide a real Jahn–Teller distortion, so that cell's value may itself be too low."}, "charge_before": 0, "captures": "electron", "zero_phonon_line_eV": 1.28, "relaxation_energy_eV": 0.12, "mean_phonon_energy_meV": 68, "huang_rhys_factor": 1.7, "classical_barrier_to_nonradiative_capture_eV": 2.88, "emission_peak_if_radiative_eV": 1.17, "emission_width_at_300_K_eV": 0.23}}}, "DD-RSH-CAM": {"method": {"name": "DD-RSH-CAM supercell at one k-point, with the atoms relaxed from where r²SCAN left them after a search in PBEsol, and corrected for its size, with r²SCAN's changes of energy in a larger supercell of 128 atoms at four k-points", "program": "Our DFT code, after the semilocal runs in VASP 6.6.1, with our own scripts for the search, the relaxations and the size correction", "known_error": "As it's run here, against 42 measured levels of 3d metals on a site (19 in Si or Ge), this method was 0.23 eV off on average, or 19% of the gap (89% at worst), where guessing mid-gap is 24% off. Any that it didn't find in the gap (7) count as at its edge. That missed our pass mark, since it often mistook the change from one guest to another. It gave no value for 3 more. As it's run here, 27 levels of 3d metals were 0.44 eV from measured ones on average, or 51% of their mean depth. We count that as a miss. Any that it didn't find in the gap (7) count as at its edge. It gave no value for 3 more, which may be the harder ones. The tests of the method as it's run here weren't blind: the calculation, and our rules for which values count, were refined after results on those cases had been seen, though nothing was fitted to them."}, "values": {"host_band_gap_eV": 1.79, "stable_charges": [0, -1], "transition_levels": [{"charges": "0/-1", "above_valence_band_eV": 0.47, "below_conduction_band_eV": 1.33}], "capture_of_a_carrier": {"check_of_the_relaxation_energy": {"method": "r²SCAN in VASP, on its own structures, corrected for each cell's size", "in_the_first_supercell_at_one_k_point_eV": 0.11, "in_128_atoms_with_four_k_points_eV": 0.07, "note": "With those four the defect's level is a partly filled band, which can hide a real Jahn–Teller distortion, so that cell's value may itself be too low."}, "charge_before": 0, "captures": "electron", "zero_phonon_line_eV": 1.33, "relaxation_energy_eV": 0.12, "mean_phonon_energy_meV": 69, "huang_rhys_factor": 1.8, "classical_barrier_to_nonradiative_capture_eV": 2.9, "emission_peak_if_radiative_eV": 1.2, "emission_width_at_300_K_eV": 0.23}}}}, "agreement": "The functionals r²SCAN, HSE06 and DD-RSH-CAM agree that this defect can turn negative (an acceptor level), but not on whether it can also turn positive (a donor level): in r²SCAN and HSE06 it is stable at a charge of +1, 0 and −1; in DD-RSH-CAM at 0 and −1. A level counts here however deep it is, and needn't dope the crystal. Of the levels that can be compared, (0/−1) differs most: r²SCAN, HSE06 and DD-RSH-CAM put it 46%, 30% and 26% of the way up their gaps, and differ by 20% of the gap. These results aren't independent: the hybrids start from r²SCAN's structures and spins, or from each other's, and try no other charge, and r²SCAN takes HSE06's band edges.", "formation_energy_from_the_elements_in_mid_gap": {"about": "The guest comes from its element at 0 K, and any atom that it replaces returns to its own, so no compound limits their chemical potentials. The Fermi level is in the middle of HSE06's gap, and each method has its own lowest charge there. The elements have r²SCAN's structures and magnetic orders in each method, but for weak moments and moves worth under 0.05 eV, and any change that r²SCAN found in a larger supercell is added in each. Unless it's noted otherwise, the r²SCAN and rev-vdW-DF2 values are VASP's, shifted by our DFT code's difference from it on single points in r²SCAN. The HSE06 value comes from the same code and supercells as its levels, with no dispersion forces. The rev-vdW-DF2 value comes from single points in VASP on r²SCAN's structures and spins, at each charge within 0.5 eV of the lowest in r²SCAN. HSE06's and rev-vdW-DF2's formation energies haven't been checked against measurements. The charge in mid-gap is −1 in r²SCAN, −1 in HSE06, 0 in rev-vdW-DF2. HSE06's value rests on elemental Co, and a hybrid is poorly suited to a magnetic metal.", "r²SCAN": {"program": "VASP, shifted towards our DFT code", "charge": -1, "energy_eV": 1.93}, "HSE06": {"program": "our DFT code", "charge": -1, "energy_eV": 1.53, "by_charge_with_fermi_level_at_valence_band_top_eV": {"+1": 1.87, "0": 1.9, "−1": 2.44}}, "rev-vdW-DF2": {"program": "VASP, shifted towards our DFT code", "charge": 0, "energy_eV": 2.11}, "agreement": {"on_the_sign": "they agree", "spread_eV": 0.58, "spread_as_percent_of_the_mean_size": 31}}, "explaining_quantities": {"about": "These are for the first supercell, and the charges that came out stable, except those whose energy is only an estimate. Each functional relaxes from the last one's structure, and stops once it's predicted to gain under 8 meV more (16 in r²SCAN, after its first step), so distances may be a few hundredths of an Å off its own minimum, or still the last one's. One k-point can split bonds that should be equal, by as much as 6% for a soft centre in a narrow gap, and so a splitting of that size doesn't show a real distortion. A guest's move off its site may be false too. Orbitals are Kohn–Sham ones at the supercell's one k-point, which misses the band edges, and count from that functional's own valence-band top with no correction for the cell's charge, so they aren't transition levels. The nearest atoms needn't all be bonded.", "host_band_edges_on_r²SCAN's_structure_with_the_mean_potentials_aligned": {"r²SCAN": {"valence_band_top_eV": 0.0, "conduction_band_bottom_eV": 1.37}, "HSE06": {"valence_band_top_eV": -0.3, "conduction_band_bottom_eV": 1.52}}, "host_static_permittivity_in_r²SCAN_principal_values": [9.4, 9.4, 9.4], "r²SCAN": {"moments_and_shares": "within VASP's atomic spheres", "nearest_atoms_of_the_replaced_atom_Å": {"As": [2.07, 2.07, 2.08, 2.08]}, "by_charge": {"+1": {"nearest_atoms_Å": {"As": [2.21, 2.21, 2.22, 2.22]}, "guest_off_its_site_Å": 0.01, "largest_move_of_a_host_atom_Å": 0.16, "the_cell's_moment_μB": 1, "moment_on_the_guest_μB": 0.96, "highest_filled_orbital": {"eV": -0.49, "percent_on_the_guest": 34}, "lowest_empty_orbital": {"eV": 0.22, "percent_on_the_guest": 39}}, "0": {"nearest_atoms_Å": {"As": [2.21, 2.21, 2.21, 2.21]}, "guest_off_its_site_Å": 0.01, "largest_move_of_a_host_atom_Å": 0.15, "the_cell's_moment_μB": 2, "moment_on_the_guest_μB": 1.49, "highest_filled_orbital": {"eV": 0.02, "percent_on_the_guest": 32}, "lowest_empty_orbital": {"eV": 0.74, "percent_on_the_guest": 31}}, "-1": {"is_settled": false, "nearest_atoms_Å": {"As": [2.2, 2.2, 2.21, 2.21]}, "guest_off_its_site_Å": 0.02, "largest_move_of_a_host_atom_Å": 0.14, "the_cell's_moment_μB": 3, "moment_on_the_guest_μB": 1.89, "highest_filled_orbital": {"eV": 0.62, "percent_on_the_guest": 29}, "lowest_empty_orbital": {"eV": 1.47, "percent_on_the_guest": 69}}}}, "HSE06": {"moments_and_shares": "Hirshfeld's and Voronoi's, in our DFT code", "nearest_atoms_of_the_replaced_atom_Å": {"As": [2.07, 2.07, 2.08, 2.08]}, "by_charge": {"+1": {"nearest_atoms_Å": {"As": [2.25, 2.25, 2.25, 2.25]}, "guest_off_its_site_Å": 0.02, "largest_move_of_a_host_atom_Å": 0.19, "the_cell's_moment_μB": 1, "moment_on_the_guest_μB": 1.63, "highest_filled_orbital": {"eV": -0.55, "percent_on_the_guest": 9}, "lowest_empty_orbital": {"eV": 0.45, "percent_on_the_guest": 21}}, "0": {"nearest_atoms_Å": {"As": [2.23, 2.23, 2.23, 2.23]}, "guest_off_its_site_Å": 0.01, "largest_move_of_a_host_atom_Å": 0.18, "the_cell's_moment_μB": 2, "moment_on_the_guest_μB": 1.92, "highest_filled_orbital": {"eV": -0.16, "percent_on_the_guest": 18}, "lowest_empty_orbital": {"eV": 0.97, "percent_on_the_guest": 18}}, "-1": {"nearest_atoms_Å": {"As": [2.22, 2.22, 2.24, 2.24]}, "guest_off_its_site_Å": 0.02, "largest_move_of_a_host_atom_Å": 0.17, "the_cell's_moment_μB": 3, "moment_on_the_guest_μB": 2.21, "highest_filled_orbital": {"eV": 0.4, "percent_on_the_guest": 15}, "lowest_empty_orbital": {"eV": 2.35, "percent_on_the_guest": 39}}}}, "DD-RSH-CAM": {"moments_and_shares": "Hirshfeld's and Voronoi's, in our DFT code", "nearest_atoms_of_the_replaced_atom_Å": {"As": [2.07, 2.07, 2.08, 2.08]}, "by_charge": {"0": {"nearest_atoms_Å": {"As": [2.26, 2.26, 2.28, 2.28]}, "guest_off_its_site_Å": 0.0, "largest_move_of_a_host_atom_Å": 0.22, "the_cell's_moment_μB": 2, "moment_on_the_guest_μB": 2.47, "highest_filled_orbital": {"eV": -0.21, "percent_on_the_guest": 14}, "lowest_empty_orbital": {"eV": 0.92, "percent_on_the_guest": 11}}, "-1": {"nearest_atoms_Å": {"As": [2.25, 2.25, 2.26, 2.26]}, "guest_off_its_site_Å": 0.01, "largest_move_of_a_host_atom_Å": 0.19, "the_cell's_moment_μB": 3, "moment_on_the_guest_μB": 2.59, "highest_filled_orbital": {"eV": 0.28, "percent_on_the_guest": 11}, "lowest_empty_orbital": {"eV": 2.42, "percent_on_the_guest": 2}}}}}, "structure": {"host": {"relaxed_in": "r²SCAN", "relaxed_by": "our DFT code", "cell": {"a": 4.784}, "sites": [["B", "4a", 0, 0, 0], ["As", "4c", 0.25, 0.25, 0.25]], "starting_structure": "a measured one from the Crystallography Open Database"}, "defect_in_r²SCAN": {"supercell_vectors_Å": [[-7.177, 0.0, 7.177], [0.0, 7.177, 7.177], [-7.177, 7.177, 0.0]], "the_16_nearest_atoms_from_the_guest_by_charge_Å": {"+1": [["As", 1.3, -1.31, -1.22], ["As", -1.3, 1.31, -1.22], ["As", 1.28, 1.28, 1.27], ["As", -1.28, -1.28, 1.27], ["B", -2.4, -0.01, -2.39], ["B", 2.4, 0.01, -2.39], ["B", -2.4, 0.02, 2.4], ["B", 2.4, -0.02, 2.4], ["B", 0.0, -2.41, -2.39], ["B", 0.0, 2.41, -2.39], ["B", -0.01, 2.41, 2.4], ["B", 0.01, -2.41, 2.4], ["B", -2.41, -2.41, -0.04], ["B", 2.41, 2.41, -0.04], ["B", -2.43, 2.43, 0.01], ["B", 2.43, -2.43, 0.01]], "0": [["As", 1.25, 1.26, 1.3], ["As", 1.27, -1.27, -1.28], ["As", -1.27, 1.27, -1.28], ["As", -1.25, -1.26, 1.3], ["B", 2.39, 2.39, -0.03], ["B", -2.39, -2.39, -0.03], ["B", 2.41, -0.01, 2.4], ["B", -2.41, 0.01, 2.4], ["B", -2.41, 2.41, -0.03], ["B", 2.41, -2.41, -0.03], ["B", -0.01, 2.41, 2.41], ["B", 0.01, -2.41, 2.41], ["B", 0.01, -2.41, -2.43], ["B", -2.41, 0.01, -2.43], ["B", 2.41, -0.01, -2.43], ["B", -0.01, 2.41, -2.43]], "-1, not settled": [["As", 1.28, 1.28, 1.25], ["As", -1.28, -1.28, 1.25], ["As", -1.27, 1.27, -1.29], ["As", 1.27, -1.27, -1.29], ["B", 0.01, 2.41, 2.39], ["B", -2.41, -0.01, 2.39], ["B", 2.41, 0.01, 2.39], ["B", -0.01, -2.41, 2.39], ["B", 2.41, -2.41, -0.05], ["B", -2.41, 2.41, -0.05], ["B", 2.41, 2.42, -0.02], ["B", -2.41, -2.41, -0.02], ["B", 0.02, -2.41, -2.43], ["B", -0.02, 2.41, -2.43], ["B", -2.41, 0.02, -2.43], ["B", 2.41, -0.02, -2.43]]}}}, "notes": {"on all the methods": ["Charges from +2 to −4 were calculated, in a supercell of 54 atoms whose images lie 10.1 Å apart. There, at one mean-value k-point, away from Γ, VASP relaxed 53 defect structures with PBEsol, and then, with r²SCAN, the best at each charge that the defect held. A relaxation stops, often at its first step in the second functional, once it is predicted to gain under 4 meV more in the first or 8 meV in the second (16 after its first step), and that gain is counted. One that runs out of steps may have up to 50 meV left. The size correction (after Kumagai and Oba) uses a static permittivity of 9.4. Of the structures in PBEsol, 16 began from random distortions, at charges of +1, 0, −1 and −2. Where PBEsol left other forms near the best there, the lowest few were relaxed in r²SCAN too. That stage found no clearly lower state that is counted.", "An electron that might trap itself beside it wasn't sought.", "Only the nearest neighbours are listed, so longer bonds may be left out.", "Every value leaves out spin–orbit coupling, which in r²SCAN narrows the host's gap by 0.07 eV (5%).", "The host was relaxed with its symmetry kept. On a coarser k-mesh that both codes took, VASP's gap with the supercell's PAW files differs from our DFT code's in HSE06 by +0.004 eV (+0.2%), and in DD-RSH-CAM by +0.047 eV (+2.6%). The conduction-band bottom is set by our DFT code's gap, so depths below it from VASP's cells would change by as much against VASP's own.", "DD-RSH-CAM's share of exact exchange comes from the electronic permittivity in r²SCAN, and wasn't made self-consistent. Fitted to the screening in the random-phase approximation on r²SCAN's bands, its inverse range is 1.37 Å⁻¹.", "The search can still miss a lower structure. In 91 settled defects of a random sample, twelve further random starting structures at each charge that they held lowered the least energy at some Fermi level by over 0.1 eV in 11, in r²SCAN's first supercell. The median of those falls was 0.4 eV (17% of the gap), and the largest 1.9 eV. Counting unstable charges too, 27 of 424 states fell by over 0.1 eV. This record's values include no such further random structures.", "To scale any error here, 0.1 eV is 5.5% of this crystal's gap in HSE06. The tests and other runs of ours that the methods' notes cite mostly used earlier builds of the programs."], "on r²SCAN": ["Aligned by the mean electrostatic potential, HSE06's valence-band top lies 0.30 eV below r²SCAN's, and its conduction-band bottom 0.15 eV above r²SCAN's, whose gap is 1.37 eV with the supercell's settings. Unless it is said below, a deep level stays put while those edges move, so its depth changes by that edge's shift.", "With r²SCAN, VASP also relaxed the states that are stable or nearly so in a larger supercell, of 128 atoms whose images lie 13.5 Å apart, and corrected them likewise. That changed their energies by +0.03 eV at +1, +0.10 eV at 0, −0.20 eV at −1 and −0.14 eV at −2. In that cell they and the perfect crystal were last relaxed with four k-points in place of one, which by itself changed their energies by up to 0.11 eV. The results include those changes, while the structures and the relaxation that follows a capture are the first cell's. Any other charge takes the change of the nearest one that was repeated. Counting from the valence-band top, the first cell alone gave (+1/0) at 0.22 eV; (0/−1) at 1.15 eV. A still larger cell might move (0/−1) by up to as much again, either way.", "At a charge of 0, with two unpaired electrons and 83% of the atoms' spin on one Co, it has 4 As at 2.21 Å, where B had 4 As at 2.07 Å. At a charge of −1, with three unpaired electrons and 77% of the atoms' spin on one Co, it has 4 As at 2.20 Å, where B had 4 As at 2.07 Å. At a charge of +1, with one unpaired electron and 80% of the atoms' spin on one Co, it has 4 As at 2.21 Å, where B had 4 As at 2.07 Å.", "These energies put the crystal 23 meV per atom above its competing phases of other formulas, which is within the functional's error, so it is taken as level with them, which narrows the chemical potentials' range or fixes them.", "At a charge of 0 the defect can capture an electron from the conduction-band bottom, which frees 0.98 eV. The atoms then move, by 0.7 amu^½ Å in mass-weighted distance, and give 0.11 eV to phonons, so the emission peaks at 0.87 eV. By the forces that set off that motion, the phonons' mean energy is 68 meV, and so the Huang–Rhys factor is 1.6. That makes the band 0.20 eV wide at half its height in the cold, and 0.22 eV at 300 K. The two states' parabolas cross 1.7 eV up, which is the classical barrier to capture without light. Any error in HSE06's gap passes into these energies. Stiff modes rule the phonons' mean energy, so the Huang–Rhys factor is a lower bound. This isn't the light of a transition within Co's own d or f shells, which wasn't calculated. In our tests of an earlier version of this method in GaN, emission peaks were 0.15 to 0.9 eV too low, or 4 to 26% of its gap.", "Where Co has a partly filled d or f shell, its levels are less sure, since r²SCAN misplaces such a shell. The spin isn't settled, since in the first supercell, with one unpaired electron the charge of −1 lies only about 0.14 eV higher than with three.", "With the Fermi level at the valence-band top, the formation energy is 9.17 eV at a charge of −3 and 13.14 eV at −4. By these runs those charges are never stable, and in a larger cell the defect may not keep them.", "At a charge of +2, where it isn't stable, the last carriers may be the band's own, which only so small a cell holds near the defect. The level (+1/0) lies inside r²SCAN's own valence band, and would leave the gap if it moved with that edge to HSE06's.", "The chemical potentials rest on energies at 0 K in r²SCAN, by our DFT code, of the elements, the host and any competing phases, each relaxed within its symmetry and searched for lower magnetic states in small cells. Those phases were picked from lists of known and predicted crystals by earlier calculations and learned potentials' estimates, so one may have been missed. Unmeasured cells that seem to be only the host with a little of the guest weren't counted."], "on HSE06": ["Our DFT code then relaxed the perfect cell and ten of the defect's structures in HSE06, on the same lattice. The perfect cell's atoms hardly moved. The valence-band top is the perfect cell's highest level, moved by HSE06's step from its k-point to the true top, and the gap of 1.8 eV is HSE06's by our DFT code.", "At each structure's end our DFT code searched for a lower electronic state, with the net spin free. The atoms were held in that search, so it can miss a state that is lower only once they have moved. At a charge of +2 the state that counts is that search's, with opposed moments and no net spin, and lies 0.07 eV below the state with no net spin from which the search began, which is part of its gain on relaxing. At a charge of −4 it found a state 0.44 eV lower, with a net moment of 0.0 μB, which isn't counted, since a carrier is in a band or a wide orbital there, which gains too much by exchange with itself in so small a cell.", "With r²SCAN, VASP also relaxed the states that are stable or nearly so in a larger supercell, of 128 atoms whose images lie 13.5 Å apart, and corrected them likewise. That changed their energies by +0.03 eV at +1, +0.10 eV at 0, −0.20 eV at −1 and −0.14 eV at −2. In that cell they and the perfect crystal were last relaxed with four k-points in place of one, which by itself changed their energies by up to 0.11 eV. HSE06 wasn't run in that cell, and its energies at those charges are given the same changes. A still larger cell might move a level by up to as much again, either way. Any other charge takes the change of the nearest one that was repeated.", "As the Fermi level rises through the gap, the defect's charge goes from +1 to 0, then −1. (+1/0) lies 0.02 eV above the valence-band top and 1.80 eV below the conduction-band bottom. (0/−1) lies 0.54 eV above the valence-band top and 1.28 eV below the conduction-band bottom.", "Counting from the valence-band top, the study from r²SCAN's energies, in the same gap, has (+1/0) at 0.29 eV; (0/−1) at 0.84 eV.", "At a charge of 0, with two unpaired electrons and 82% of the atoms' spin on one Co, it has 4 As at 2.23 Å, where B had 4 As at 2.07 Å. At a charge of +1, with one unpaired electron and 72% of the atoms' spin on one Co, it has 4 As at 2.25 Å, where B had 4 As at 2.07 Å. At a charge of −1, with three unpaired electrons and 74% of the atoms' spin on one Co, it has 4 As at 2.23 Å, where B had 4 As at 2.07 Å.", "In HSE06 some of the charge is in a band at a charge of −3, so that state is left out.", "The defect's own relaxation in HSE06 gained 0.10 eV at +2, 0.04 eV at +1, 0.02 eV at 0, 0.02 eV at −1, 0.02 eV at −2 and 0.03 eV at −4.", "At a charge of 0 the defect can capture an electron from the conduction-band bottom, which frees 1.28 eV. The atoms then move, by 0.8 amu^½ Å in mass-weighted distance, and give 0.12 eV to phonons, so the emission peaks at 1.17 eV. By the forces that set off that motion, the phonons' mean energy is 68 meV, and so the Huang–Rhys factor is 1.7. That makes the band 0.21 eV wide at half its height in the cold, and 0.23 eV at 300 K. The two states' parabolas cross 2.9 eV up, which is the classical barrier to capture without light. Any error in HSE06's gap passes into these energies. Stiff modes rule the phonons' mean energy, so the Huang–Rhys factor is a lower bound. This isn't the light of a transition within Co's own d or f shells, which wasn't calculated. This hybrid's light, as it's calculated here, wasn't checked against measurement.", "Where Co has a partly filled d or f shell, its levels are less sure, since its starting structures and spins come from semilocal functionals, and a hybrid too can misplace such a shell.", "The level (+1/0) lies so near the valence-band top that the charge +1 may not be stable."], "on DD-RSH-CAM": ["Our DFT code then relaxed the perfect cell and ten of the defect's structures in DD-RSH-CAM, on the same lattice. The perfect cell's atoms hardly moved. The valence-band top is the perfect cell's highest level, moved by DD-RSH-CAM's step from its k-point to the true top, and the gap of 1.8 eV is DD-RSH-CAM's by our DFT code. DD-RSH-CAM's share of exact exchange falls from 100% at short range to 11% at long range, which is the inverse of the crystal's electronic permittivity, and is half way between at 0.3 Å.", "At each structure's end our DFT code searched for a lower electronic state, with the net spin free. The atoms were held in that search, so it can miss a state that is lower only once they have moved. At a charge of +2 it found a state 1.39 eV lower, with a net moment of 2.0 μB, which isn't counted, since a carrier is in a band or a wide orbital there, which gains too much by exchange with itself in so small a cell.", "With r²SCAN, VASP also relaxed the states that are stable or nearly so in a larger supercell, of 128 atoms whose images lie 13.5 Å apart, and corrected them likewise. That changed their energies by +0.03 eV at +1, +0.10 eV at 0, −0.20 eV at −1 and −0.14 eV at −2. In that cell they and the perfect crystal were last relaxed with four k-points in place of one, which by itself changed their energies by up to 0.11 eV. DD-RSH-CAM wasn't run in that cell, and its energies at those charges are given the same changes. A still larger cell might move a level by up to as much again, either way. Any other charge takes the change of the nearest one that was repeated.", "As the Fermi level rises through the gap, the defect's charge goes from 0 to −1. (0/−1) lies 0.47 eV above the valence-band top and 1.33 eV below the conduction-band bottom. No positive state was found to be stable in the gap (though the crossing (+1/0) lies only 0.02 eV inside the valence band).", "Counting from the valence-band top, the study from r²SCAN's energies, in HSE06's gap of 1.8 eV, has (+1/0) at 0.29 eV; (0/−1) at 0.84 eV. That puts (+1/0) 1.54 eV and (0/−1) 0.98 eV below HSE06's conduction-band bottom.", "At a charge of 0, with two unpaired electrons and 81% of the atoms' spin on one Co, it has 4 As at 2.27 Å, where B had 4 As at 2.07 Å. At a charge of −1, with three unpaired electrons and 86% of the atoms' spin on one Co, it has 4 As at 2.26 Å, where B had 4 As at 2.07 Å.", "In DD-RSH-CAM some of the charge is in a band at a charge of −3 and −4, so those are left out.", "The defect's own relaxation in DD-RSH-CAM gained 0.13 eV at +2, 0.26 eV at +1, 0.17 eV at 0, 0.12 eV at −1 and 0.08 eV at −2.", "At a charge of 0 the defect can capture an electron from the conduction-band bottom, which frees 1.33 eV. The atoms then move, by 0.7 amu^½ Å in mass-weighted distance, and give 0.12 eV to phonons, so the emission peaks at 1.20 eV. By the forces that set off that motion, the phonons' mean energy is 69 meV, and so the Huang–Rhys factor is 1.8. That makes the band 0.22 eV wide at half its height in the cold, and 0.23 eV at 300 K. The two states' parabolas cross 2.9 eV up, which is the classical barrier to capture without light. Any error in DD-RSH-CAM's gap passes into these energies. Stiff modes rule the phonons' mean energy, so the Huang–Rhys factor is a lower bound. This isn't the light of a transition within Co's own d or f shells, which wasn't calculated. This hybrid's light, as it's calculated here, wasn't checked against measurement.", "Where Co has a partly filled d or f shell, its levels are less sure, since its starting structures and spins come from semilocal functionals, and a hybrid too can misplace such a shell."]}, "run_times": ["HSE06 single point, with a search for lower states, in our DFT code, 2 runs (54 atoms): 194 to 200 s each on 8 vCPUs (AMD EPYC, Intel Xeon).", "HSE06 relaxation, with a search for lower states, in our DFT code, 11 runs (54 atoms): 96 to 2,457 s each on 8 vCPUs (AMD EPYC, Intel Xeon).", "HSE06 band edges of the host in our DFT code (2 atoms): 6 s on 16 vCPUs (AMD EPYC).", "DD-RSH-CAM single point, with a search for lower states, in our DFT code, 2 runs (54 atoms): 389 to 594 s each on 8 vCPUs (AMD EPYC, Intel Xeon).", "DD-RSH-CAM relaxation, with a search for lower states, in our DFT code, 11 runs (54 atoms): 100 to 3,135 s each on 8 vCPUs (AMD EPYC, Intel Xeon).", "DD-RSH-CAM band edges of the host in our DFT code (2 atoms): 10 s on 16 vCPUs (AMD EPYC).", "HSE06 single point of a reference in our DFT code, 2 runs (2 to 12 atoms): 14 to 239 s each on 8 vCPUs (AMD EPYC).", "r²SCAN single point, with a search for lower states, in our DFT code, 4 runs (54 atoms): 29 to 90 s each on 8 vCPUs (AMD EPYC, Intel Xeon).", "r²SCAN single point of a reference in our DFT code, 2 runs (2 to 12 atoms): 3 to 28 s each on 8 vCPUs (AMD EPYC)."]}